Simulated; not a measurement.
{"formula": "BaAl(BO3)F2", "space_group": "P-62c", "property": "point defect", "of": {"defect": "Si on B's site"}, "method": {"name": "r²SCAN supercell at one k-point, searched from several starting structures in PBEsol, relaxed in VASP, given its energies by single points in our DFT code, corrected for its size, and set against HSE06's band edges", "program": "VASP 6.6.1 for the supercells' structures, with our DFT code for their energies, our DFT code for the band edges and the permittivity, and pydefect 0.10.1 for the correction", "known_error": "Twenty donors' levels were 0.15 eV from measured ones on average, but the seven deeper than 0.1 eV were 0.4 off and the worst 1.4; formation energies were 0.5 eV off for Schottky and Frenkel pairs, nearly all in halides, and a like calculation of neutral oxygen vacancies was 0.8 eV off. All those tests but the oxygen vacancies' had VASP's energies for the supercells, and not our DFT code's. The cells weren't relaxed again in our DFT code, which would usually change the energies only slightly. A capture's relaxation and emission peak are more sensitive to that."}, "notes": ["Charges from +1 to −3 were calculated, in a supercell of 64 atoms whose images lie 9.8 Å apart. There, at one mean-value k-point, away from Γ, VASP relaxed 16 defect structures with PBEsol, and then, with r²SCAN, the best at each charge that the defect held. A relaxation stops, often at its first step in the second functional, once it is predicted to gain under 4 meV more in the first or 8 meV in the second, and that gain is counted. One that runs out of steps may have up to 50 meV left. The size correction (after Kumagai and Oba) uses a static permittivity of 8.7 to 9.3 by axis.", "The remaining notes are on the crystal's structure and ground state.", "The gap in r²SCAN is typically 20 to 30% too narrow, by our tests."], "caution": "Some of these results are doubtful; see the notes after them.", "structure": {"cell": {"a": 4.887, "c": 9.373}, "sites": [["Ba", "2a", 0, 0, 0], ["Al", "2c", "1/3", "2/3", 0.25], ["B", "2d", "2/3", "1/3", 0.25], ["O", "6h", 0.3829, 0.0555, 0.25], ["F", "4f", "1/3", "2/3", 0.0538]], "relaxed_in": "r²SCAN", "starting_structure": "a measured one from the Crystallography Open Database"}, "values": {"host_band_gap_eV": 8.3, "stable_charges": [1, -1], "further_charges_may_be_stable": true, "transition_levels": [{"charges": "+1/-1", "above_valence_band_eV": 6.14, "below_conduction_band_eV": 2.16}], "formation_energy_with_fermi_level_at_valence_band_top_eV": {"+1": -3.56, "0": 2.94, "-1": 8.73}, "formation_energy_with_fermi_level_in_mid_gap_eV": 0.59, "growth_for_these_energies": {"favours_the_defect": "most", "chemical_potentials_from_elements_at_0_K_eV": {"Si": -0.5, "B": -0.14}, "in_equilibrium_with": ["solid BaF₂ from the Materials Project", "solid Al₂O₃ from the Materials Project", "solid B₆O from the Materials Project", "solid Ba₃Al₂F₁₂ from the Materials Project", "solid BaAl₂Si₂O₈ from the Materials Project"]}, "capture_of_a_carrier": {"charge_before": -1, "captures": "hole", "zero_phonon_line_eV": 5.79, "relaxation_energy_eV": 1.65, "mean_phonon_energy_meV": 71, "huang_rhys_factor": 23.3, "classical_barrier_to_nonradiative_capture_eV": 2.6, "emission_peak_if_radiative_eV": 4.14, "emission_width_at_300_K_eV": 0.86}}, "ground_state": {"method": "r²SCAN", "program": "our DFT code", "energy_above_hull_meV_per_atom": 0, "magnetic_order": "none"}, "notes_on_the_results": {"notes": ["Aligned by the mean electrostatic potential, HSE06's valence-band top lies 0.91 eV below r²SCAN's, and its conduction-band bottom 0.21 eV above r²SCAN's, whose gap is 7.18 eV with the supercell's settings. Unless it is said below, a deep level stays put while those edges move, so its depth changes by that edge's shift.", "The formation energies and levels are from single points in our DFT code with r²SCAN, at the same k-point, on the structures that VASP relaxed: the perfect cell's and the defect's at charges of +1, 0, −1, −2 and −3. The elements' energies are our DFT code's too, as the chemical potentials are. The structures, the spins, the orbitals that decide which states count and the relaxation that follows a capture are VASP's. So are r²SCAN's own gap and band edges above, and the energy by which the perfect crystal traps a carrier, which therefore compares only roughly with the energies here.", "The level (+1/−1) takes more than one electron at once (negative U), and there the charge 0 lies 0.35 eV higher.", "At a charge of +1, it has 3 O at 1.59 Å and 1 F at 1.67 Å, where B had 3 O at 1.37 Å, and lies 0.4 Å off the site, and one F atom has moved 0.8 Å towards the defect's site. At a charge of −1, it has 3 O at 1.68 Å, where B had 3 O at 1.37 Å, and lies 0.4 Å off the site. At a charge of −3, it has 3 O at 1.76 to 1.90 Å, where B had 3 O at 1.37 Å, and lies 0.5 Å off the site, and one O atom has moved 1.5 Å off its site.", "At a charge of −1 the defect can capture a hole from the valence-band top, which frees 5.79 eV. The atoms then move, by 3.6 amu^½ Å in mass-weighted distance, and give 1.65 eV to phonons, so the emission peaks at 4.14 eV. Of that relaxation, 0.54 eV is the correction for the cell's size, mostly for the ions' polarisation beyond it. The motion and its forces are only those within the cell. By the forces that set off that motion, the phonons' mean energy is 71 meV, and so the Huang–Rhys factor is 23. That makes the band 0.80 eV wide at half its height in the cold, and 0.86 eV at 300 K. The two states' parabolas cross 2.6 eV up, which is the classical barrier to capture without light. Any error in HSE06's gap passes into these energies. This capture is at the level (0/−1), 5.79 eV above the valence-band top and 2.51 eV below the conduction-band bottom. That isn't among the levels above, since the state at a charge of 0 misses being stable by 0.35 eV where it comes nearest. In that state, with one unpaired electron and 45% of the atoms' spin on one Si, it has 3 O at 1.61 Å, where B had 3 O at 1.37 Å, and lies 0.3 Å off the site. Stiff modes rule the phonons' mean energy, so the Huang–Rhys factor is a lower bound. The hole is taken from its band's edge, though by this method it first traps itself in this crystal, by 1.19 eV, which would lower the zero-phonon line by as much. In our tests in GaN, this method's emission peaks were 0.15 to 0.9 eV too low.", "At a charge of −3, but for the move of the conduction-band bottom to HSE06's, electrons are bound hardly more deeply than in the perfect crystal, if at all, and may lie on the host. So that charge isn't counted. Whether a charge more negative than −1 is stable isn't known, since that turns on an energy that this method can't give.", "These numbers aren't settled, and are only for information. With the Fermi level at the valence-band top, the formation energy came out at 17.13 eV at a charge of −2 and 25.12 eV at −3. Counted from the valence-band top, the runs put the level (−1/−3) at 8.20 eV.", "F₂ and O₂ are taken as no richer than at 1000 K and 1 bar, and all else is at 0 K. With the Fermi level less than 3.56 eV above the valence-band top its energy is below zero, so it would form until it had pushed the Fermi level back. The supercell's shape and volume were held, and the strain around this Si reaches its images, so the formation energies may be too high or too low.", "Only the nearest neighbours are listed, so longer bonds may be left out. HSE06 often makes so wide a gap too narrow, by a few tenths of an eV or, in the widest, by over 2 eV, so levels may lie further from one edge or both than is given, and one just inside the true gap may be missed. The edges' error also passes into the formation energies of charged states, and of those with a shallow or localised carrier.", "The remaining notes are on the crystal's structure and ground state.", "The crystal's relaxation began in space group P-6 with 16 atoms in the primitive cell, and ended within 0.03 Å of the higher symmetry of space group P-62c."]}, "run_times": {"this_property": ["Our DFT code, r²SCAN single point, 7 runs: from 14 s (16 atoms, 75 k-points) to 64 s (64 atoms, 1 k-point, spin-polarised) on 4 vCPUs, summing to 4.2 min.", "Our DFT code, HSE06 single point with band energies (16 atoms, 32 k-points, bands at 2 k-points): 30 s on 16 vCPUs (AMD EPYC).", "Our DFT code, r²SCAN single point with band energies (16 atoms, 108 k-points, bands at 4 k-points): 13 s on 4 vCPUs (AMD EPYC).", "Our DFT code, r²SCAN DFPT Γ-point phonons, permittivity and Born charges with their ground state (16 atoms, 75 k-points, further k-points of its own for the field's response): 26 s on 16 vCPUs (AMD EPYC).", "pydefect, finite-size charge corrections, 18 runs: 2 to 4 s each on 4 vCPUs (AMD EPYC), summing to 52 s.", "Its runs, timed or not, include those on the perfect crystal, and any on an element, but not those behind its hull of competing phases."]}}